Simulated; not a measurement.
{"material": "amorphous Hf₅₇Si₂₃Ti₁₃Al₇ oxide", "family": "amorphous high-κ oxides", "design": {"base": "Hf", "second": "Al", "second_percent": 7, "third": "Si", "third_percent": 23, "fourth": "Ti", "fourth_percent": 13, "nitrogen": 0}, "nominal_atomic_percent": {"Al": 2.36, "Hf": 19.22, "O": 66.27, "Si": 7.76, "Ti": 4.38}, "method": "One cell of this glass, which learned potentials quenched from the melt and DFT then relaxed. One cell's values scatter about the glass's. Springs kept the hot anions from pairing. So fast a quench leaves more disorder than a real glass has, and the composition may really crystallise or unmix. VASP then calculated the cells in r²SCAN+rVV10 at one k-point, without spin. A cell counts as relaxed if no force is over 0.15 eV/Å. A learned potential proposes how the ions follow a strain or a field, and directions in which it slides are pinned. That can leave one cell's modulus a fifth too high. The moduli are Voigt's averages, an upper bound. Neighbours are counted within 1.32 times the cation's usual distance to its three nearest anions, and their means are over the cations. The mean bond length averages each kind of bond's median. The formation energy is from the elements' crystals and molecules, whose runs had their own cutoff and k-meshes, with no correction. The electrons' responses are plain r²SCAN's. The spectrum is of independent electrons on a finer mesh, with the empty bands raised by HSE06's shift. Tauc's line is fitted where α is 30,000 to 200,000 per cm, and no gap is given where it ends well below the cells' lowest transitions. The index is at 633 nm, from ε∞ in a finite field, with that spectrum's dispersion.", "check_against_measurements": {"summary": "Against measurements on dense films and bulk glasses of oxides and oxynitrides, this method's mean error, and its root-mean-square error in a change, were: density 1% low and 5% (45 cases); Young's modulus 18% low and 21% (29 cases); index 1% high and 3% (34 cases); dielectric constant κ 3% low and 37% (76 cases); Tauc gap 13% low and 23% (31 cases, and 1 with no value). Over amorphous materials of all sorts, they were 1% high and 2% for 50 bond lengths, and 1% high and 13% for 53 coordination numbers. No formation energy or thermal conductivity was compared.", "properties": {"density": {"bar": "met", "least_change_taken_as_resolved": "12%"}, "Young's modulus": {"bar": "missed, with an error in a change of 21% (23% among films), against a bar of 11% and 64% for predicting no change", "least_change_taken_as_resolved": "26%"}, "refractive index": {"bar": "missed, with an error in a change of 4.1% among films, against a bar of 3.5% and 19% for predicting no change", "least_change_taken_as_resolved": "7%"}, "dielectric constant κ": {"bar": "missed, with an error in a change of 37% (45% among films), against a bar of 15% and 90% for predicting no change", "least_change_taken_as_resolved": "57%"}, "Tauc gap": {"bar": "missed, with an error in a change of 23%, against a bar of 9% and 39% for predicting no change", "least_change_taken_as_resolved": "26%"}, "mean bond length": {"bar": "missed, with an error in a change of 2.7% among films, against a bar of 2% and 22% for predicting no change", "least_change_taken_as_resolved": "4%"}, "mean coordination number": {"bar": "missed, with an error in a change of 13% (15% among films), against a bar of 10% and 69% for predicting no change", "least_change_taken_as_resolved": "17%"}}}, "atoms_in_the_cell": {"Al": 2, "Hf": 19, "O": 65, "Si": 8, "Ti": 4}, "density_g_per_cm3": 6.425, "youngs_modulus_gpa": 104.184, "mean_coordination": 5.303, "mean_bond_length_angstrom": 1.966, "formation_energy_ev_per_atom": -3.422, "static_dielectric_constant": 13.062, "refractive_index": 1.921, "tauc_gap_ev": 4.663, "bulk_modulus_gpa": 82.909, "shear_modulus_gpa": 40.364, "electronic_dielectric_constant": 3.589, "hse06_gap_between_levels_at_gamma_ev": 4.589, "failures": [], "structure_from_the_learned_potential": {"cubic_cell_side_angstrom": 10.836, "positions_angstrom": {"Al": [[0.545, 2.448, 2.975], [9.766, 7.134, 3.819]], "Hf": [[6.189, 10.494, 3.233], [6.932, 9.353, 6.811], [3.568, 2.601, 2.119], [10.297, 0.582, 9.114], [8.98, 0.762, 1.463], [3.307, 0.584, 4.534], [2.053, 5.571, 2.974], [4.412, 7.771, 3.76], [10.458, 10.02, 6.216], [3.299, 0.158, 10.435], [10.434, 6.578, 0.844], [7.459, 8.216, 1.214], [7.356, 2.104, 7.41], [5.394, 4.254, 4.488], [3.813, 2.829, 7.003], [3.065, 7.157, 0.276], [8.583, 3.53, 9.988], [9.044, 7.892, 8.717], [0.945, 3.461, 0.149]], "O": [[8.885, 7.501, 10.688], [8.889, 8.839, 6.75], [3.561, 6.872, 2.211], [2.345, 7.642, 4.244], [6.632, 4.093, 2.921], [1.584, 5.749, 0.79], [3.815, 4.326, 3.151], [8.802, 7.271, 2.335], [6.873, 4.668, 0.121], [1.595, 4.381, 9.353], [7.893, 1.047, 3.215], [10.004, 4.68, 0.24], [7.446, 1.892, 9.481], [5.6, 2.81, 7.738], [1.635, 10.195, 5.009], [10.082, 9.915, 1.675], [1.63, 9.523, 2.513], [5.719, 7.806, 6.714], [4.606, 0.975, 2.879], [6.816, 4.848, 6.001], [1.167, 10.703, 10.802], [1.484, 3.728, 2.149], [0.207, 6.445, 2.799], [6.856, 10.188, 5.039], [9.04, 6.21, 5.044], [10.493, 9.347, 8.95], [2.616, 2.051, 0.462], [4.246, 5.562, 10.704], [5.943, 5.785, 8.709], [4.342, 9.735, 4.234], [2.749, 9.864, 8.651], [10.681, 1.885, 1.441], [9.72, 0.391, 4.909], [1.853, 3.058, 6.573], [0.874, 0.403, 7.466], [7.827, 2.35, 5.474], [0.906, 8.158, 0.424], [9.148, 0.618, 7.56], [8.512, 6.325, 7.72], [7.256, 10.221, 1.416], [8.329, 3.778, 8.068], [1.43, 5.634, 7.056], [0.094, 6.741, 9.095], [10.371, 2.501, 9.749], [5.244, 2.856, 1.077], [9.938, 2.698, 3.87], [1.379, 4.755, 4.618], [10.639, 8.584, 4.431], [5.12, 6.234, 4.667], [3.449, 9.118, 0.291], [10.264, 4.139, 6.365], [7.976, 2.659, 1.039], [6.137, 7.212, 0.179], [2.972, 1.513, 8.767], [3.471, 0.641, 6.534], [6.406, 0.223, 7.77], [8.814, 0.134, 10.392], [5.302, 0.186, 10.343], [2.06, 1.642, 3.411], [6.091, 8.452, 2.792], [4.435, 2.47, 5.079], [4.23, 4.793, 6.545], [1.015, 8.487, 6.97], [7.395, 9.09, 9.0], [2.508, 6.977, 9.052]], "Si": [[8.845, 1.669, 4.444], [1.008, 4.351, 6.129], [1.366, 8.922, 4.023], [2.462, 0.365, 7.747], [1.39, 5.795, 8.64], [0.742, 9.64, 1.131], [6.639, 3.534, 1.407], [5.77, 5.799, 10.312]], "Ti": [[5.615, 5.959, 6.918], [1.313, 8.496, 8.628], [6.905, 0.064, 9.599], [8.716, 5.112, 6.408]]}}, "structure_relaxed_by_dft": {"cubic_cell_side_angstrom": 10.82, "positions_angstrom": {"Al": [[0.543, 2.456, 2.974], [9.748, 7.133, 3.811]], "Hf": [[6.175, 10.477, 3.226], [6.934, 9.341, 6.809], [3.559, 2.606, 2.121], [10.299, 0.575, 9.118], [8.962, 0.764, 1.465], [3.307, 0.601, 4.537], [2.057, 5.571, 2.968], [4.417, 7.767, 3.773], [10.445, 10.016, 6.216], [3.29, 0.17, 10.426], [10.405, 6.57, 0.855], [7.447, 8.216, 1.198], [7.352, 2.103, 7.406], [5.382, 4.241, 4.491], [3.801, 2.833, 7.027], [3.062, 7.143, 0.282], [8.582, 3.532, 9.977], [9.051, 7.871, 8.693], [0.943, 3.449, 0.153]], "O": [[8.866, 7.486, 10.664], [8.886, 8.818, 6.739], [3.564, 6.881, 2.211], [2.345, 7.631, 4.242], [6.63, 4.085, 2.925], [1.586, 5.745, 0.795], [3.813, 4.33, 3.147], [8.784, 7.273, 2.329], [6.863, 4.665, 0.129], [1.598, 4.365, 9.332], [7.869, 1.036, 3.212], [9.991, 4.672, 0.252], [7.459, 1.879, 9.479], [5.593, 2.804, 7.748], [1.638, 10.192, 5.008], [10.05, 9.888, 1.678], [1.622, 9.515, 2.511], [5.713, 7.805, 6.704], [4.595, 0.981, 2.871], [6.796, 4.834, 5.995], [1.136, 10.689, 10.765], [1.488, 3.724, 2.141], [0.211, 6.45, 2.801], [6.857, 10.159, 5.029], [9.022, 6.197, 5.029], [10.497, 9.327, 8.897], [2.61, 2.038, 0.462], [4.227, 5.532, 10.69], [5.933, 5.773, 8.697], [4.34, 9.729, 4.23], [2.759, 9.861, 8.639], [10.675, 1.877, 1.438], [9.703, 0.399, 4.906], [1.847, 3.023, 6.529], [0.88, 0.403, 7.458], [7.798, 2.351, 5.463], [0.898, 8.143, 0.417], [9.136, 0.611, 7.558], [8.482, 6.313, 7.697], [7.233, 10.221, 1.399], [8.319, 3.777, 8.061], [1.421, 5.609, 7.031], [0.091, 6.719, 9.076], [10.363, 2.495, 9.735], [5.236, 2.853, 1.075], [9.905, 2.704, 3.845], [1.357, 4.727, 4.592], [10.621, 8.575, 4.434], [5.102, 6.22, 4.691], [3.418, 9.118, 0.289], [10.237, 4.106, 6.353], [7.973, 2.652, 1.041], [6.112, 7.206, 0.177], [2.955, 1.535, 8.754], [3.493, 0.641, 6.536], [6.406, 0.228, 7.758], [8.82, 0.114, 10.38], [5.285, 0.19, 10.306], [2.057, 1.653, 3.413], [6.076, 8.437, 2.774], [4.431, 2.469, 5.088], [4.214, 4.784, 6.546], [1.051, 8.469, 6.944], [7.397, 9.072, 8.984], [2.504, 6.958, 9.034]], "Si": [[8.823, 1.671, 4.434], [0.997, 4.322, 6.103], [1.365, 8.913, 4.026], [2.468, 0.374, 7.733], [1.387, 5.776, 8.616], [0.729, 9.624, 1.128], [6.636, 3.528, 1.409], [5.753, 5.784, 10.299]], "Ti": [[5.599, 5.956, 6.906], [1.343, 8.491, 8.604], [6.903, 0.057, 9.585], [8.693, 5.095, 6.389]]}}, "run_times": ["melt and quench on the learned potential PET-MAD-S 1.6 (with VASP's single points, to correct its pressure), 6 runs (98 to 101 atoms): 15,199 to 15,792 s each on 4 vCPUs (AMD EPYC).", "r²SCAN+rVV10 relaxation in VASP, 6 runs (98 to 101 atoms): 283 to 3,759 s each on 16 vCPUs (AMD EPYC, Intel Xeon).", "r²SCAN response to a field in VASP, 4 runs (98 to 101 atoms): 942 to 2,234 s each on 16 vCPUs (AMD EPYC, Intel Xeon).", "r²SCAN+rVV10 force constants in VASP, 4 runs (98 to 101 atoms): 640 to 841 s each on 16 vCPUs (AMD EPYC).", "r²SCAN+rVV10 elastic constants in VASP, 6 runs (98 to 101 atoms): 1,051 to 1,876 s each on 16 vCPUs (AMD EPYC, Intel Xeon).", "HSE06 levels in VASP, 4 runs (98 to 101 atoms): 140 to 418 s each on 16 vCPUs (AMD EPYC, Intel Xeon).", "r²SCAN optical spectrum in VASP, 4 runs (98 to 101 atoms): 543 to 1,079 s each on 16 vCPUs (AMD EPYC)."]}